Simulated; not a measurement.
{"formula": "Sc2MgAg2Au2In", "space_group": "P-4m2", "property": "optical response and colour of a metal", "method": {"name": "r²SCAN", "program": "dft", "known_error": "In our tests on 21 metals, its reflectance near 633 nm missed the measured one by 4 percentage points in the median, but by 19 to 28 in copper, TiN and AuAl₂, and in an earlier test by 38 in VN."}, "notes": ["The spectrum is that of independent particles, without local fields or spin–orbit coupling. The free electrons' damping isn't calculated, but taken as 0.1 eV. The transitions between bands are smeared by 0.1 eV, and their lifetimes, which would smooth peaks and dips, are left out.", "A reflectance is a flat surface's at normal incidence, and the colour is that of its mirror reflection in daylight. They and ε are means over polarisations. The film is free-standing and has that mean ε, and the sunlight is AM1.5G. The sphere is far smaller than the wavelength, and a value for a range is a mean over photon energy. The dip is the lowest clear local minimum from 390 to 750 nm, and its place is only rough.", "r²SCAN puts the filled d bands of Ag and Au too high, so any transitions from them begin too low, in a true metal by some tenths of an eV.", "The lowest plasmon is taken as the first energy at which ε₁ rises through zero with an ε₂ under 2, or under 5 if that zero is sharp. The strongest peak of energy loss can lie far higher. Over 8 eV ε₁ often grazes zero, so the plasmon can be many eV wide, and another zero could have counted. Its energy hasn't been tested against measurement."], "values": {"unscreened_plasma_energy_of_free_electrons_eV": 4.81, "least_unscreened_plasma_energy_over_polarisations_eV": 4.72, "polarisation_of_plasmon_and_onset": "none, as they are those of the mean ε", "lowest_plasmon_eV": 11.49, "interband_onset_eV": null, "reflectance_percent": {"450 nm": 41, "550 nm": 45, "633 nm": 57, "650 nm": 60}, "permittivity_at_633_nm": {"ε1": -5.8, "ε2": 10}, "dip_in_reflectance": {"wavelength_nm": 430, "reflectance_percent": 39}, "interband_ε2": {"0.5 eV": 53, "0.75 eV": 43, "1 eV": 40, "1.25 eV": 25, "1.5 eV": 17, "2 eV": 9.7, "3 eV": 11, "5 eV": 8.8}, "plasmonic_quality_−ε1/ε2_at_633_nm": 0.57, "colour_CIELAB": {"L*": 74, "a*": 6, "b*": 7, "C*": 9}, "sunlight_absorbed_by_an_opaque_piece_percent": 39, "daylight_through_a_10_nm_film_percent": 40, "width_of_hyperbolic_range_eV": 0.0, "absorption_of_a_small_sphere_in_water_um2_per_um3": {"400 to 700 nm": 22, "700 to 1350 nm": 5.5}, "mean_interband_ε2_from_800_to_2500_nm": 34}, "structure": {"cell": {"a": 4.71, "c": 6.775}, "sites": [["Sc", "1a", 0, 0, 0], ["Sc", "1c", 0.5, 0.5, 0.5], ["Mg", "1b", 0.5, 0.5, 0], ["Ag", "2g", 0, 0.5, 0.2439], ["Au", "2g", 0, 0.5, 0.7641], ["In", "1d", 0, 0, 0.5]], "relaxed_in": "r²SCAN", "starting_structure": "a calculated one from the Open Quantum Materials Database"}, "ground_state": {"method": "r²SCAN", "program": "dft", "energy_above_hull_meV_per_atom": 35, "magnetic_order": "none"}, "notes_on_the_results": {"notes": ["The free electrons' plasma energy is 4.81 eV (4.7 across c and 5.0 along c). The mean ε₁ first rises through zero at 2.49 eV, but with an ε₂ of 10 that is too damped to count as a plasmon. The lowest zero that is sharp, or has little loss, is the plasmon at 11.49 eV.", "Up to 8 eV, the mean ε₂ of the transitions between bands has a local peak of 12 at 3.2 eV. It is already over 1 at 0.3 eV, the lowest energy that is looked at, so no onset is given. A clear window, in which it stays under 1 just above the plasmon, is looked for only where the plasmon lies under 5 eV.", "At 633 nm, depending on the polarisation, it reflects 57% across c and 59% along c, a contrast of 2 points.", "The absorption of a small sphere of it in water has no strong, clear peak between 0.5 and 5 eV, but rises to 59 μm² per μm³ by 5 eV. The sphere's plasmon needs ε₁ near −3.5 and a small ε₂.", "From 4.22 eV to 4.64 eV, ε₁ is negative for one polarisation and positive for another, and that is the widest of several such stretches. But to count as hyperbolic it has to be larger in size than ε₂ in both, and no such range is 0.05 eV wide. Within that stretch it comes nearest at 4.59 eV, where ε is −0.51 + 9.6i across c and 0.51 + 9.7i along c."]}, "run_times": {"this_property": ["r²SCAN single point with independent-particle optics (8 atoms, 392 k-points, 196-point k-mesh for the optics, 118 bands, k·p interpolation between the k-points): 71 s on 4 vCPUs (AMD EPYC)."]}}